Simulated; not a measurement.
{"formula": "SrCuP2O7", "space_group": "P2_1/c", "property": "lattice thermal conductivity", "of": {"temperature_K": 600}, "method": {"name": "the phonons' Boltzmann equation with three-phonon, four-phonon and isotope scattering but none by spins, and wave-like tunnelling between branches, on forces from r²SCAN", "program": "The DFT code, phono3py 4.13 and FourPhonon 1.3, with our own scripts for the force constants", "known_error": "In our test of r²SCAN near 300 K on 7 crystals with such strongly damped phonons, it was typically a factor of 1.4 from the measured value, and mostly too low. None of those was a metal or a magnet, or held hydrogen."}, "notes": ["The conductivity is a mean over directions, for the perfect lattice as it is at 0 K, whether or not that survives to this temperature.", "The force constants were fitted to the forces in 70 randomly displaced supercells, with Born charges found by perturbation theory with PBEsol+U, on the crystal as relaxed in that, with a U of 7 eV on Cu.", "The forces are those of the antiferromagnetic state that was calculated, at 0 K. Heat that the spins carry is left out, and so is their scattering of phonons. That scattering would lower the lattice's part, above all where the spins are disordered. In our test at 300 K, MnF₂, MnO and MnTe, and NiO and Fe₂O₃ with a U, came out at 0.7 to 1.4 times their measured conductivities, but Cr₂O₃ at 3.4 times.", "The strongest bonds set the cubic forces' share, which says little of a loosely held atom.", "The carriers' medians are weighted by the heat that each mode carries, and that of the free path needn't be the product of the other two. These medians follow whichever modes still carry the heat, so more scattering can raise them.", "Branches are counted from the lowest at each wavevector.", "The phonons' mesh has 105 wavevectors, and a listed mode's share of the heat is that of all its equivalent wavevectors together. The modes nearest Γ also stand for the longer waves that the mesh misses, so their shares, and those of the lowest frequencies, depend on the mesh.", "Tunnelling between branches is in the conductivity, and is left out of the shares of the heat and of the medians.", "The heat capacity and the diffusivity too are the vibrations' alone.", "Wavevectors q are in the reciprocal axes of the conventional cell.", "The remaining notes are on the crystal's structure and ground state.", "r²SCAN can choose the wrong magnetic order, or give one to a crystal that really has none."], "caution": "Some of these results are doubtful; see the notes after them.", "structure": {"cell": {"a": 5.417, "b": 8.116, "c": 13.504, "beta": 112.93}, "sites": [["Sr", "4e", 0.006, 0.1534, 0.218], ["Cu", "4e", 0.3241, 0.6451, 0.6137], ["P", "4e", 0.331, 0.1928, 0.0115], ["P", "4e", 0.404, 0.0377, 0.6597], ["O", "4e", 0.119, 0.1736, 0.9], ["O", "4e", 0.1757, 0.0606, 0.6957], ["O", "4e", 0.2747, 0.0939, 0.0978], ["O", "4e", 0.3165, 0.1166, 0.5424], ["O", "4e", 0.3381, 0.6253, 0.7663], ["O", "4e", 0.3793, 0.6628, 0.4778], ["O", "4e", 0.4784, 0.6401, 0.1504]], "relaxed_in": "r²SCAN", "starting_structure": "a measured one from the Crystallography Open Database"}, "values": {"conductivity_W_per_m_K": 1.5, "conductivity_by_axis_W_per_m_K": {"a": 1.2, "b": 1.8, "c": 1.6}, "principal_conductivities_W_per_m_K": [0.98, 1.7, 1.8], "isotopically_pure_conductivity_W_per_m_K": 1.5, "conductivity_in_100_nm_grains_W_per_m_K": 1.4, "conductivity_by_axis_within_one_100_nm_grain_W_per_m_K": {"a": 1.1, "b": 1.6, "c": 1.5}, "frequency_below_which_heat_is_carried_in_100_nm_grains_cm-1": {"50%": 59, "90%": 219}, "percent_of_heat_by_the_lowest_three_branches_in_100_nm_grains": 56, "lattice_thermal_diffusivity_mm2_per_s": 0.51, "isochoric_heat_capacity_MJ_per_m3_K": 2.89, "heat_carriers": {"median_free_path_nm": 11, "median_speed_km_per_s": 3.0, "median_lifetime_ps": 2.6, "percent_of_heat_capacity_that_carries_half_the_heat": 0.4}, "frequency_below_which_heat_is_carried_cm-1": {"50%": 54, "90%": 189}, "percent_of_heat_by_frequency_cm-1": {"0 to 50": 47, "50 to 100": 33, "100 to 150": 7, "150 to 200": 4, "200 to 250": 1, "250 to 300": 1, "300 to 350": 2, "350 to 400": 1, "over 400": 4}, "percent_of_heat_by_branch": {"1": 19, "2": 22, "3": 18, "4": 6, "5": 10, "6": 2, "7 to 132": 22}, "modes_that_carry_the_most_heat": [{"branch": 3, "at": "q = (0, 1/5, 0)", "equivalent_wavevectors": 2, "frequency_cm-1": 50, "speed_km_per_s": 5.1, "lifetime_ps": 7.0, "percent_of_heat": 5.1}, {"branch": 3, "at": "q = (0, 0, 1/3)", "equivalent_wavevectors": 2, "frequency_cm-1": 48, "speed_km_per_s": 5.2, "lifetime_ps": 4.4, "percent_of_heat": 3.9}, {"branch": 2, "at": "q = (0, 1/5, 0)", "equivalent_wavevectors": 2, "frequency_cm-1": 32, "speed_km_per_s": 3.7, "lifetime_ps": 9.3, "percent_of_heat": 3.6}, {"branch": 5, "at": "q = (1/7, 1/5, −1/3)", "equivalent_wavevectors": 4, "frequency_cm-1": 80, "speed_km_per_s": 5.1, "lifetime_ps": 2.4, "percent_of_heat": 3.4}, {"branch": 2, "at": "q = (0, 0, 1/3)", "equivalent_wavevectors": 2, "frequency_cm-1": 30, "speed_km_per_s": 3.4, "lifetime_ps": 8.7, "percent_of_heat": 3.1}, {"branch": 5, "at": "q = (0, 1/5, 1/3)", "equivalent_wavevectors": 4, "frequency_cm-1": 68, "speed_km_per_s": 4.7, "lifetime_ps": 2.6, "percent_of_heat": 3.0}, {"branch": 1, "at": "q = (0, 0, 1/3)", "equivalent_wavevectors": 2, "frequency_cm-1": 27, "speed_km_per_s": 3.3, "lifetime_ps": 8.3, "percent_of_heat": 3.0}, {"branch": 2, "at": "q = (1/7, 1/5, 0)", "equivalent_wavevectors": 4, "frequency_cm-1": 42, "speed_km_per_s": 3.4, "lifetime_ps": 4.5, "percent_of_heat": 2.7}], "heat_capacity_weighted_anharmonic_linewidth_percent_of_frequency": 4.4, "cubic_forces_at_classical_thermal_displacements_percent_of_harmonic": 20, "four_phonon_percent_of_heat_carrying_phonons_scattering": 14, "tunnelling_percent_of_conductivity": 41}, "ground_state": {"method": "r²SCAN", "program": "dft", "energy_above_hull_meV_per_atom": 0, "magnetic_order": "antiferromagnetic"}, "notes_on_the_results": {"notes": ["The direction of the lowest principal value lies 13° from the normal to b and c.", "The conductivity would be 11% higher without four-phonon scattering, and unchanged in the relaxation-time approximation.", "Our own correction for the longest sound waves, which phono3py's mesh samples poorly, gives 13% of the conductivity.", "The grains' walls are taken to scatter every phonon. The conductivity in grains includes 0.60 W/(m K) of tunnelling, which was calculated again with the walls' scattering added to the modes' widths. The values by axis within one grain include tunnelling.", "Tunnelling isn't calculated again for the mean values without four-phonon scattering and with one isotope of each element, but is held at 0.60 W/(m K).", "By the fitted force constants, the lowest optical mode at Γ is 66 cm⁻¹, moving the atoms mostly along b, with 62% of its kinetic energy on Sr, 19% on O and 10% on Cu; and the lowest mode of the waves that double the cell, at q = (0, 0, 1/2), is 40 cm⁻¹, moving the atoms mostly along b, with 34% of its kinetic energy on Sr, 32% on O, 17% on Cu and 17% on P. A mode can be low because its atoms are heavy, so these shares needn't show which atom is held most loosely.", "At 600 K its phonons are strongly damped. Heat then also shifts their frequencies, which is left out, and can change the value by a third or more.", "A separate calculation of its harmonic spectrum, by frozen waves, found no imaginary mode at its own wavevectors.", "The remaining notes are on the crystal's structure and ground state.", "Without a U, the gap in r²SCAN of a compound with moments on an open d shell can be several times too narrow."]}, "run_times": {"this_property": ["Drawing of randomly displaced supercells: 5 s on 4 vCPUs (AMD EPYC).", "r²SCAN single point, 74 runs (spin-polarised): from 36 s (132 atoms, 6 k-points) to 2.7 min (220 atoms, 6 k-points) on 16 vCPUs (AMD EPYC), summing to 96 min.", "PBEsol+U single point, 3 runs (44 atoms, spin-polarised): from 21 s (24 k-points) to 60 s (72 k-points) on 16 vCPUs (AMD EPYC), summing to 1.8 min.", "PBEsol+U search for the lowest filling of the orbitals (44 atoms, 6 k-points, spin-polarised, light settings): 47 s on 4 vCPUs (AMD EPYC).", "PBEsol+U relaxation (44 atoms, 24 k-points, spin-polarised, 7 steps): 44 s on 16 vCPUs (AMD EPYC).", "PBEsol+U single point with band energies, 2 runs (44 atoms, 72 k-points, spin-polarised): 63 s (bands at 30 k-points) and 88 s (bands at 72 k-points) on 16 vCPUs (AMD EPYC).", "PBEsol+U DFPT permittivity and Born charges with their ground state (44 atoms, 30 k-points, further k-points of its own for the field's response, spin-polarised): 3.3 min on 16 vCPUs (AMD EPYC).", "phono3py and FourPhonon, phonon Boltzmann transport with three-phonon scattering and randomly sampled four-phonon processes, after a fit of force constants to given forces (44 atoms, 105 three-phonon q-points): 24 min on 16 vCPUs (AMD EPYC).", "Together these used 34 vCPU-hours."]}}